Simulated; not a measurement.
{"material": "amorphous Ta₀.₈La₀.₂O₂.₃ on InAs", "family": "amorphous insulators on silicon, germanium and other cubic channels", "design": {"channel": "InAs", "host": "Ta", "guest": "La", "share": 0.2, "nitrogen": 0}, "what": "one periodic stack of amorphous Ta₀.₈La₀.₂O₂.₃ and InAs(001), with two interfaces", "formula": "In48La9Ta35As40O113", "method": "A stack is periodic, with two abrupt interfaces on InAs(001), and has no native oxide, interlayer, hydrogen or fixed charge. Both of the channel's faces end in In. The insulator has just enough extra anions to take the electrons of the faces' cut bonds. The insulator was melted and quenched between the faces by the learned potential PET-MAD, with every mass set to 25 u, under restraints that keep the channel whole, its back bonds free of anions, the anions apart and the film unpolarised. Then r²SCAN relaxed it for up to about eight steps at one k-point, with the channel's inner planes held, and lined up the two sides by the potentials at their atoms. The insulator's edges are medians over 6 cells of the glass alone, which PET-MAD quenched and r²SCAN relaxed. They are from PBE0 with 1/ε∞ of exact exchange, in one snapshot of PET-MAD's zero-point and 300 K vibrations. The channel's edges are HSE06's at r²SCAN's lattice, with the valence edge raised as spin–orbit coupling raises r²SCAN's. The code is our DFT code, but for the channel's lattice and spin–orbit shift and the glass's ε∞, which are VASP's.", "check_against_measurements": {"summary": "This method failed its check, against internal photoemission from one group on 12 channels and photoemission from seven groups on silicon. Between channels, a change in the insulator's conduction edge over the channel's valence edge was 0.68 eV off (root mean square), where 0.5 was allowed and predicting no change gives 0.70. A change of insulator was 0.69 eV off for electrons, against 0.64, and 0.87 for holes, against 0.92. Without silica, both were about twice as far off as predicting no change. Against internal photoemission, the conduction edges of insulators other than silica lay 0.5 eV too low on silicon, on average, and 0.5 eV too high on germanium. Barriers for holes were 0.7 eV too high on average, and Al₂O₃'s and HfO₂'s on silicon 0.9 to 2.3 eV too high. Nine of the alloy channels weren't compared, SiGe among them. The channel's gap, which the barrier for electrons subtracts, is unchecked, as are the density, the permittivity and the bonds.", "properties": {}}, "caveats": ["The potential feels no long-range field, and it sets where the ions near the interface end up, and so the interface's dipole. Melting eight pairs again in r²SCAN moved their mean barriers by up to 0.7 eV, and the standard errors leave that out.", "A stack has a gap if r²SCAN gives it over 0.3 eV at its one k-point. The others are averaged in, and the mean is unsound if they are the majority.", "By our own rule, a cell is partly crystallised if its cations' strongest Bragg peak is over half a perfect crystal's. Glassy ones have 0.15 to 0.4 of it, and some lie between.", "The hybrid's gaps of these glasses can miss those of real films by about 2 eV either way. Silica's is 9.9 eV against a measured 8.9 (Afanas'ev and Stesmans, 2000)."], "this_stack": {"electron_barrier_ev": 2.67, "hole_barrier_ev": 2.783, "r2scan_gap_at_one_k_point_ev": 1.341}, "mean_of_all_stacks": {"electron_barrier_ev": 2.862, "hole_barrier_ev": 2.591, "percent_with_a_gap": 100.0}, "partly_crystallised": false, "strongest_bragg_peak_of_the_cations": 0.263, "mean_atom_of_the_channel_faces": {"bonds_to_insulator_anions": 2.375, "bonds_to_insulator_cations": 0.0, "bonds_along_the_face": 0.0, "share_with_under_four_bonds": 0.0}, "largest_force_left_ev_angstrom": 0.153, "quench_ps": 13.8, "structure_from_learned_potential": {"lattice_angstrom": [[12.219, 0.0, 0.0], [0.0, 12.219, 0.0], [0.0, 0.0, 35.656]], "sites_fractional": [["In", 0.9709, 0.9713, 0.4222], ["In", 0.2855, 0.2578, 0.4314], ["In", 0.9797, 0.4872, 0.4213], ["In", 0.2629, 0.7672, 0.4267], ["In", 0.502, 0.9834, 0.4059], ["In", 0.7639, 0.2652, 0.4217], ["In", 0.489, 0.4771, 0.4363], ["In", 0.7541, 0.7798, 0.4399], ["As", 0.1312, 0.3653, 0.3892], ["As", 0.3727, 0.1294, 0.3802], ["As", 0.1219, 0.8681, 0.383], ["As", 0.3754, 0.6164, 0.3901], ["As", 0.6227, 0.3839, 0.3855], ["As", 0.8791, 0.1269, 0.3829], ["As", 0.6424, 0.8521, 0.3791], ["As", 0.8654, 0.6358, 0.3869], ["In", 0.0057, 0.2534, 0.3422], ["In", 0.2445, 0.9966, 0.3409], ["In", 0.9956, 0.7416, 0.3414], ["In", 0.2484, 0.4986, 0.3447], ["In", 0.5066, 0.2566, 0.3411], ["In", 0.7525, 0.0012, 0.3412], ["In", 0.4924, 0.7389, 0.3425], ["In", 0.7519, 0.5053, 0.3427], ["As", 0.125, 0.125, 0.2998], ["As", 0.375, 0.375, 0.2998], ["As", 0.125, 0.625, 0.2998], ["As", 0.375, 0.875, 0.2998], ["As", 0.625, 0.125, 0.2998], ["As", 0.875, 0.375, 0.2998], ["As", 0.625, 0.625, 0.2998], ["As", 0.875, 0.875, 0.2998], ["In", 0.0, 0.0, 0.257], ["In", 0.25, 0.25, 0.257], ["In", 0.0, 0.5, 0.257], ["In", 0.25, 0.75, 0.257], ["In", 0.5, 0.0, 0.257], ["In", 0.75, 0.25, 0.257], ["In", 0.5, 0.5, 0.257], ["In", 0.75, 0.75, 0.257], ["As", 0.125, 0.375, 0.2142], ["As", 0.375, 0.125, 0.2142], ["As", 0.125, 0.875, 0.2142], ["As", 0.375, 0.625, 0.2142], ["As", 0.625, 0.375, 0.2142], ["As", 0.875, 0.125, 0.2142], ["As", 0.625, 0.875, 0.2142], ["As", 0.875, 0.625, 0.2142], ["In", 0.0, 0.25, 0.1713], ["In", 0.25, 0.0, 0.1713], ["In", 0.0, 0.75, 0.1713], ["In", 0.25, 0.5, 0.1713], ["In", 0.5, 0.25, 0.1713], ["In", 0.75, 0.0, 0.1713], ["In", 0.5, 0.75, 0.1713], ["In", 0.75, 0.5, 0.1713], ["As", 0.125, 0.125, 0.1285], ["As", 0.375, 0.375, 0.1285], ["As", 0.125, 0.625, 0.1285], ["As", 0.375, 0.875, 0.1285], ["As", 0.625, 0.125, 0.1285], ["As", 0.875, 0.375, 0.1285], ["As", 0.625, 0.625, 0.1285], ["As", 0.875, 0.875, 0.1285], ["In", 0.9873, 0.0125, 0.0849], ["In", 0.2376, 0.2582, 0.0837], ["In", 0.9997, 0.5018, 0.0826], ["In", 0.2478, 0.7525, 0.0878], ["In", 0.5021, 0.0007, 0.0853], ["In", 0.7603, 0.2412, 0.0845], ["In", 0.4998, 0.5008, 0.0893], ["In", 0.7508, 0.7527, 0.0839], ["As", 0.134, 0.3961, 0.0333], ["As", 0.3731, 0.1342, 0.0443], ["As", 0.128, 0.8874, 0.0484], ["As", 0.3771, 0.6258, 0.0484], ["As", 0.6456, 0.3988, 0.0498], ["As", 0.8849, 0.1388, 0.0349], ["As", 0.6221, 0.876, 0.0412], ["As", 0.881, 0.6328, 0.0373], ["In", 0.001, 0.3245, 0.9792], ["In", 0.2615, 0.9969, 0.0032], ["In", 0.0351, 0.7503, 0.0013], ["In", 0.2909, 0.5239, 0.991], ["In", 0.5082, 0.2784, 0.0161], ["In", 0.7685, 0.9813, 0.9996], ["In", 0.4884, 0.7458, 0.0005], ["In", 0.7065, 0.5534, 0.0006], ["O", 0.0802, 0.9819, 0.466], ["O", 0.4032, 0.4988, 0.8024], ["O", 0.9507, 0.1032, 0.6822], ["O", 0.3062, 0.2367, 0.9309], ["O", 0.9807, 0.5077, 0.7743], ["La", 0.9773, 0.9946, 0.7347], ["O", 0.4312, 0.3998, 0.8766], ["O", 0.4539, 0.0651, 0.925], ["O", 0.8249, 0.4823, 0.5237], ["O", 0.1073, 0.4946, 0.6109], ["O", 0.6818, 0.2063, 0.4677], ["O", 0.7021, 0.0479, 0.5325], ["O", 0.1609, 0.6468, 0.9699], ["O", 0.4051, 0.0753, 0.76], ["O", 0.3745, 0.6637, 0.9585], ["O", 0.4302, 0.9491, 0.5185], ["Ta", 0.9163, 0.3804, 0.503], ["O", 0.9598, 0.4737, 0.9442], ["O", 0.7283, 0.9637, 0.646], ["O", 0.8441, 0.1314, 0.8493], ["O", 0.5762, 0.5363, 0.4793], ["O", 0.482, 0.1563, 0.5138], ["Ta", 0.3993, 0.3533, 0.9282], ["O", 0.1642, 0.8113, 0.8306], ["Ta", 0.5024, 0.2403, 0.7617], ["O", 0.0698, 0.9273, 0.8922], ["O", 0.4322, 0.39, 0.9793], ["O", 0.1744, 0.0515, 0.954], ["O", 0.9366, 0.6405, 0.7092], ["Ta", 0.4317, 0.1295, 0.6682], ["O", 0.5602, 0.8138, 0.7491], ["O", 0.606, 0.1594, 0.9888], ["O", 0.0162, 0.7556, 0.4877], ["O", 0.3705, 0.2454, 0.6401], ["O", 0.0007, 0.5152, 0.479], ["Ta", 0.1002, 0.8891, 0.506], ["La", 0.6547, 0.6098, 0.5242], ["O", 0.3564, 0.7343, 0.5794], ["O", 0.0737, 0.538, 0.8482], ["O", 0.5963, 0.1421, 0.7833], ["O", 0.1149, 0.3186, 0.9321], ["O", 0.1278, 0.7167, 0.6357], ["Ta", 0.5725, 0.6968, 0.718], ["Ta", 0.3767, 0.3629, 0.8268], ["Ta", 0.4018, 0.0668, 0.8737], ["O", 0.4275, 0.2005, 0.8504], ["O", 0.9836, 0.9235, 0.5365], ["La", 0.7262, 0.9228, 0.8817], ["O", 0.8333, 0.3179, 0.8801], ["O", 0.3624, 0.2747, 0.7812], ["O", 0.2146, 0.9862, 0.5266], ["O", 0.0654, 0.0435, 0.8242], ["O", 0.2445, 0.1046, 0.8809], ["O", 0.6852, 0.4681, 0.881], ["O", 0.353, 0.9506, 0.8398], ["O", 0.6536, 0.5822, 0.7413], ["O", 0.282, 0.1437, 0.4755], ["O", 0.6235, 0.6772, 0.9782], ["O", 0.1838, 0.5136, 0.7705], ["Ta", 0.8828, 0.1745, 0.9057], ["Ta", 0.8775, 0.0319, 0.6445], ["O", 0.9223, 0.9028, 0.9759], ["O", 0.2205, 0.7054, 0.8964], ["Ta", 0.2822, 0.7163, 0.5334], ["O", 0.4288, 0.7211, 0.5079], ["O", 0.4557, 0.6073, 0.7457], ["O", 0.4861, 0.6898, 0.6724], ["O", 0.3846, 0.726, 0.8348], ["O", 0.5106, 0.9813, 0.6866], ["Ta", 0.2945, 0.8109, 0.8621], ["La", 0.1183, 0.5285, 0.9123], ["O", 0.7156, 0.8967, 0.8115], ["Ta", 0.4881, 0.8457, 0.4847], ["O", 0.3415, 0.8559, 0.9853], ["O", 0.156, 0.7853, 0.5509], ["O", 0.1209, 0.7143, 0.7507], ["O", 0.2262, 0.3808, 0.833], ["O", 0.5252, 0.8324, 0.6164], ["O", 0.2398, 0.5708, 0.5304], ["O", 0.8043, 0.6491, 0.4736], ["O", 0.9169, 0.1294, 0.7749], ["O", 0.8473, 0.7092, 0.5451], ["O", 0.0294, 0.5955, 0.5502], ["O", 0.8179, 0.6645, 0.8134], ["Ta", 0.5792, 0.9516, 0.6423], ["Ta", 0.8269, 0.4393, 0.9166], ["La", 0.982, 0.7756, 0.5897], ["O", 0.54, 0.2688, 0.923], ["O", 0.8346, 0.1377, 0.6106], ["La", 0.5339, 0.9566, 0.7942], ["O", 0.8229, 0.8105, 0.7448], ["O", 0.6827, 0.7295, 0.8756], ["O", 0.9791, 0.8695, 0.7894], ["Ta", 0.0389, 0.8999, 0.8399], ["O", 0.839, 0.9163, 0.4491], ["O", 0.9092, 0.892, 0.6817], ["O", 0.8826, 0.0116, 0.9125], ["O", 0.0288, 0.1859, 0.8796], ["O", 0.5166, 0.0813, 0.6237], ["Ta", 0.1813, 0.5841, 0.6453], ["O", 0.2611, 0.3979, 0.5743], ["Ta", 0.5502, 0.5017, 0.7741], ["O", 0.0175, 0.3107, 0.8124], ["O", 0.6922, 0.747, 0.6863], ["O", 0.8834, 0.241, 0.5182], ["O", 0.8656, 0.2821, 0.9458], ["O", 0.1455, 0.5385, 0.6943], ["O", 0.552, 0.6107, 0.5913], ["O", 0.9595, 0.9609, 0.6085], ["Ta", 0.299, 0.995, 0.7354], ["O", 0.3295, 0.5852, 0.6334], ["O", 0.3297, 0.8547, 0.7489], ["O", 0.6315, 0.5529, 0.8155], ["Ta", 0.1564, 0.1751, 0.918], ["Ta", 0.7326, 0.6028, 0.8556], ["O", 0.8617, 0.5686, 0.8858], ["O", 0.7274, 0.4576, 0.9539], ["Ta", 0.2671, 0.7665, 0.9468], ["La", 0.8799, 0.0793, 0.5523], ["Ta", 0.0215, 0.9687, 0.9418], ["O", 0.5556, 0.3784, 0.7407], ["O", 0.714, 0.1504, 0.9059], ["Ta", 0.9676, 0.166, 0.8211], ["O", 0.495, 0.2034, 0.7068], ["O", 0.8812, 0.3616, 0.4499], ["La", 0.6347, 0.2924, 0.8632], ["Ta", 0.6127, 0.1027, 0.4959], ["O", 0.6704, 0.9797, 0.9477], ["O", 0.5433, 0.3478, 0.8072], ["O", 0.3708, 0.3772, 0.4542], ["O", 0.3068, 0.0532, 0.6839], ["Ta", 0.9266, 0.6449, 0.5059], ["O", 0.2345, 0.7876, 0.4848], ["O", 0.1593, 0.0243, 0.7481], ["Ta", 0.5947, 0.116, 0.9402], ["O", 0.8702, 0.7135, 0.638], ["O", 0.8957, 0.8509, 0.8519], ["O", 0.1211, 0.8463, 0.9572], ["Ta", 0.4557, 0.6843, 0.6187], ["O", 0.0564, 0.3739, 0.5324], ["Ta", 0.0917, 0.4485, 0.8087], ["Ta", 0.0583, 0.588, 0.737], ["Ta", 0.3631, 0.2921, 0.5878], ["O", 0.4903, 0.3368, 0.5728], ["O", 0.5508, 0.0123, 0.86], ["Ta", 0.3335, 0.0805, 0.5181], ["Ta", 0.8319, 0.8079, 0.7964], ["La", 0.3018, 0.6723, 0.7767], ["O", 0.3134, 0.1673, 0.5616], ["O", 0.6288, 0.7885, 0.4845], ["O", 0.2884, 0.4662, 0.9333], ["O", 0.3385, 0.8677, 0.9098], ["O", 0.5673, 0.9923, 0.4619], ["O", 0.4152, 0.8547, 0.438], ["Ta", 0.8468, 0.7524, 0.6867], ["O", 0.0054, 0.1318, 0.9449], ["Ta", 0.132, 0.4828, 0.5572]]}, "structure_after_r2scan": {"lattice_angstrom": [[12.219, 0.0, 0.0], [0.0, 12.219, 0.0], [0.0, 0.0, 35.656]], "sites_fractional": [["In", 0.9674, 0.9681, 0.4255], ["In", 0.2826, 0.2573, 0.4327], ["In", 0.9783, 0.4847, 0.4241], ["In", 0.2582, 0.7666, 0.4306], ["In", 0.4995, 0.9779, 0.4076], ["In", 0.7635, 0.2637, 0.4217], ["In", 0.4848, 0.476, 0.4371], ["In", 0.7471, 0.7773, 0.4436], ["As", 0.1289, 0.3647, 0.3903], ["As", 0.3732, 0.1275, 0.3821], ["As", 0.1201, 0.8682, 0.3854], ["As", 0.3713, 0.6173, 0.3916], ["As", 0.6213, 0.3839, 0.3862], ["As", 0.8795, 0.1235, 0.3841], ["As", 0.6413, 0.8486, 0.3805], ["As", 0.8643, 0.6337, 0.3892], ["In", 0.0039, 0.2519, 0.3428], ["In", 0.2436, 0.9957, 0.3422], ["In", 0.9947, 0.7405, 0.3428], ["In", 0.2472, 0.498, 0.3454], ["In", 0.5059, 0.2548, 0.342], ["In", 0.751, 0.9996, 0.3421], ["In", 0.4904, 0.7375, 0.3432], ["In", 0.7521, 0.5049, 0.3434], ["As", 0.125, 0.125, 0.2998], ["As", 0.375, 0.375, 0.2998], ["As", 0.125, 0.625, 0.2998], ["As", 0.375, 0.875, 0.2998], ["As", 0.625, 0.125, 0.2998], ["As", 0.875, 0.375, 0.2998], ["As", 0.625, 0.625, 0.2998], ["As", 0.875, 0.875, 0.2998], ["In", 0.0, 0.0, 0.257], ["In", 0.25, 0.25, 0.257], ["In", 0.0, 0.5, 0.257], ["In", 0.25, 0.75, 0.257], ["In", 0.5, 0.0, 0.257], ["In", 0.75, 0.25, 0.257], ["In", 0.5, 0.5, 0.257], ["In", 0.75, 0.75, 0.257], ["As", 0.125, 0.375, 0.2142], ["As", 0.375, 0.125, 0.2142], ["As", 0.125, 0.875, 0.2142], ["As", 0.375, 0.625, 0.2142], ["As", 0.625, 0.375, 0.2142], ["As", 0.875, 0.125, 0.2142], ["As", 0.625, 0.875, 0.2142], ["As", 0.875, 0.625, 0.2142], ["In", 0.0, 0.25, 0.1713], ["In", 0.25, 0.0, 0.1713], ["In", 0.0, 0.75, 0.1713], ["In", 0.25, 0.5, 0.1713], ["In", 0.5, 0.25, 0.1713], ["In", 0.75, 0.0, 0.1713], ["In", 0.5, 0.75, 0.1713], ["In", 0.75, 0.5, 0.1713], ["As", 0.125, 0.125, 0.1285], ["As", 0.375, 0.375, 0.1285], ["As", 0.125, 0.625, 0.1285], ["As", 0.375, 0.875, 0.1285], ["As", 0.625, 0.125, 0.1285], ["As", 0.875, 0.375, 0.1285], ["As", 0.625, 0.625, 0.1285], ["As", 0.875, 0.875, 0.1285], ["In", 0.9884, 0.0124, 0.0842], ["In", 0.2363, 0.2589, 0.0835], ["In", 0.0012, 0.4993, 0.0825], ["In", 0.2476, 0.7527, 0.0876], ["In", 0.4999, 0.0024, 0.0851], ["In", 0.759, 0.2419, 0.0845], ["In", 0.4977, 0.502, 0.0892], ["In", 0.7496, 0.7529, 0.0844], ["As", 0.1303, 0.3905, 0.0335], ["As", 0.3697, 0.133, 0.0437], ["As", 0.1266, 0.8847, 0.0477], ["As", 0.373, 0.6236, 0.0477], ["As", 0.6401, 0.3952, 0.0501], ["As", 0.8792, 0.1356, 0.0337], ["As", 0.6153, 0.8715, 0.0417], ["As", 0.8773, 0.6304, 0.0386], ["In", 0.9857, 0.307, 0.9834], ["In", 0.2591, 0.994, 0.0024], ["In", 0.03, 0.7457, 0.0026], ["In", 0.2873, 0.5179, 0.9908], ["In", 0.5058, 0.2761, 0.014], ["In", 0.7597, 0.9743, 0.9997], ["In", 0.4822, 0.7415, 0.9987], ["In", 0.7019, 0.5517, 0.0026], ["O", 0.0689, 0.9788, 0.4712], ["O", 0.4055, 0.4611, 0.8021], ["O", 0.9408, 0.0951, 0.6865], ["O", 0.2879, 0.2255, 0.9329], ["O", 0.9775, 0.5037, 0.7779], ["La", 0.9967, 0.9996, 0.7383], ["O", 0.4166, 0.3724, 0.8758], ["O", 0.4357, 0.0495, 0.9287], ["O", 0.8211, 0.4742, 0.5259], ["O", 0.1011, 0.4756, 0.6119], ["O", 0.6818, 0.2007, 0.4667], ["O", 0.6944, 0.0487, 0.534], ["O", 0.1554, 0.6409, 0.9721], ["O", 0.4056, 0.0447, 0.758], ["O", 0.3662, 0.6579, 0.9579], ["O", 0.4281, 0.9489, 0.5199], ["Ta", 0.9127, 0.3722, 0.5053], ["O", 0.9429, 0.4583, 0.9501], ["O", 0.7126, 0.964, 0.6694], ["O", 0.8307, 0.1177, 0.8502], ["O", 0.575, 0.5336, 0.4795], ["O", 0.4773, 0.1551, 0.5095], ["Ta", 0.3819, 0.3405, 0.9281], ["O", 0.1337, 0.7947, 0.8319], ["Ta", 0.5038, 0.1943, 0.7622], ["O", 0.0466, 0.9185, 0.8913], ["O", 0.4201, 0.3842, 0.9788], ["O", 0.1556, 0.0413, 0.9563], ["O", 0.9341, 0.6395, 0.7123], ["Ta", 0.4461, 0.127, 0.6624], ["O", 0.5347, 0.75, 0.7602], ["O", 0.5974, 0.1453, 0.9905], ["O", 0.0067, 0.7566, 0.4952], ["O", 0.4089, 0.2509, 0.6331], ["O", 0.9971, 0.5135, 0.482], ["Ta", 0.0949, 0.8906, 0.5118], ["La", 0.6487, 0.5968, 0.527], ["O", 0.3548, 0.721, 0.5831], ["O", 0.0816, 0.5199, 0.8515], ["O", 0.5887, 0.0968, 0.7871], ["O", 0.0966, 0.3062, 0.9348], ["O", 0.1089, 0.6979, 0.6383], ["Ta", 0.5711, 0.6571, 0.7224], ["Ta", 0.3678, 0.3235, 0.8251], ["Ta", 0.3797, 0.0369, 0.8772], ["O", 0.4104, 0.1684, 0.8526], ["O", 0.9823, 0.9281, 0.5444], ["La", 0.702, 0.8968, 0.8848], ["O", 0.814, 0.3028, 0.8825], ["O", 0.3617, 0.2381, 0.7795], ["O", 0.2124, 0.9873, 0.5299], ["O", 0.0481, 0.0304, 0.8215], ["O", 0.2262, 0.0876, 0.8839], ["O", 0.6688, 0.4539, 0.8899], ["O", 0.3264, 0.9331, 0.8389], ["O", 0.6574, 0.5454, 0.7427], ["O", 0.2729, 0.1411, 0.476], ["O", 0.6196, 0.6726, 0.978], ["O", 0.1802, 0.4961, 0.7717], ["Ta", 0.8645, 0.1573, 0.9064], ["Ta", 0.8503, 0.0261, 0.653], ["O", 0.9136, 0.8926, 0.9787], ["O", 0.2089, 0.6919, 0.8975], ["Ta", 0.2763, 0.7152, 0.5372], ["O", 0.4205, 0.7195, 0.5102], ["O", 0.4577, 0.5524, 0.7428], ["O", 0.4901, 0.6486, 0.6751], ["O", 0.363, 0.7107, 0.8332], ["O", 0.4688, 0.8988, 0.6971], ["Ta", 0.2684, 0.7938, 0.8599], ["La", 0.0988, 0.5165, 0.9165], ["O", 0.6877, 0.8657, 0.8152], ["Ta", 0.4844, 0.8416, 0.4872], ["O", 0.3345, 0.8522, 0.983], ["O", 0.1523, 0.7857, 0.5561], ["O", 0.1293, 0.699, 0.7523], ["O", 0.2181, 0.3474, 0.8287], ["O", 0.5344, 0.7999, 0.6225], ["O", 0.2314, 0.5716, 0.5319], ["O", 0.8013, 0.6461, 0.4765], ["O", 0.9085, 0.1313, 0.7751], ["O", 0.8379, 0.6962, 0.5497], ["O", 0.0237, 0.5892, 0.5542], ["O", 0.8089, 0.6423, 0.8188], ["Ta", 0.579, 0.8859, 0.6628], ["Ta", 0.8109, 0.4186, 0.922], ["La", 0.968, 0.7671, 0.594], ["O", 0.5225, 0.2531, 0.9267], ["O", 0.8093, 0.1307, 0.6189], ["La", 0.503, 0.914, 0.7984], ["O", 0.7782, 0.7573, 0.7492], ["O", 0.6656, 0.7018, 0.8781], ["O", 0.9448, 0.8597, 0.7885], ["Ta", 0.0132, 0.8885, 0.8394], ["O", 0.8319, 0.9153, 0.4508], ["O", 0.9049, 0.8802, 0.695], ["O", 0.8614, 0.996, 0.9151], ["O", 0.0128, 0.1721, 0.8808], ["O", 0.5297, 0.0252, 0.6371], ["Ta", 0.1685, 0.5672, 0.6472], ["O", 0.2645, 0.4008, 0.5745], ["Ta", 0.5527, 0.456, 0.7751], ["O", 0.0007, 0.305, 0.8162], ["O", 0.6658, 0.7599, 0.6892], ["O", 0.8757, 0.2372, 0.5232], ["O", 0.8514, 0.2648, 0.947], ["O", 0.1339, 0.52, 0.6961], ["O", 0.5414, 0.5825, 0.5927], ["O", 0.9183, 0.9434, 0.6162], ["Ta", 0.3238, 0.9597, 0.726], ["O", 0.3173, 0.5745, 0.6371], ["O", 0.3316, 0.8313, 0.753], ["O", 0.6355, 0.5026, 0.8182], ["Ta", 0.1382, 0.1634, 0.9196], ["Ta", 0.7217, 0.5764, 0.8592], ["O", 0.8516, 0.5443, 0.8891], ["O", 0.7157, 0.4378, 0.9607], ["Ta", 0.2569, 0.7596, 0.9463], ["La", 0.8634, 0.0758, 0.5598], ["Ta", 0.0065, 0.956, 0.942], ["O", 0.5678, 0.3345, 0.7431], ["O", 0.6944, 0.1332, 0.9067], ["Ta", 0.9534, 0.1582, 0.8225], ["O", 0.5126, 0.1634, 0.7069], ["O", 0.8825, 0.3545, 0.4519], ["La", 0.6188, 0.283, 0.867], ["Ta", 0.6107, 0.0994, 0.4951], ["O", 0.6534, 0.9629, 0.9499], ["O", 0.5366, 0.3053, 0.8084], ["O", 0.364, 0.3798, 0.4555], ["O", 0.3245, 0.0513, 0.677], ["Ta", 0.921, 0.639, 0.5096], ["O", 0.2256, 0.789, 0.4886], ["O", 0.1799, 0.9956, 0.7328], ["Ta", 0.5777, 0.1003, 0.9421], ["O", 0.8474, 0.7174, 0.6439], ["O", 0.8744, 0.8349, 0.8537], ["O", 0.109, 0.8347, 0.9558], ["Ta", 0.4528, 0.6604, 0.6215], ["O", 0.055, 0.3667, 0.533], ["Ta", 0.0871, 0.4346, 0.8104], ["Ta", 0.0555, 0.5785, 0.7392], ["Ta", 0.3773, 0.3013, 0.5826], ["O", 0.4959, 0.3469, 0.5609], ["O", 0.5249, 0.971, 0.8648], ["Ta", 0.3309, 0.0807, 0.5181], ["Ta", 0.8069, 0.7834, 0.7991], ["La", 0.3144, 0.6426, 0.7734], ["O", 0.319, 0.1727, 0.5606], ["O", 0.6245, 0.7828, 0.489], ["O", 0.2739, 0.4557, 0.9333], ["O", 0.3161, 0.8637, 0.9066], ["O", 0.5686, 0.9841, 0.4628], ["O", 0.4113, 0.8512, 0.4403], ["Ta", 0.8345, 0.7481, 0.6936], ["O", 0.9879, 0.1173, 0.945], ["Ta", 0.1285, 0.4765, 0.5583]]}, "definitions": "The barrier for holes is the channel's valence edge less the insulator's, and that for electrons is the insulator's conduction edge less the channel's. By our own rule, the glass's valence edge passes over one filled level for every 20 anions, which in oxides usually puts it 0.2 to 0.7 eV under the highest, and with nitrogen can put it further. Its conduction edge passes over up to as many empty levels that are spread over fewer than ten atoms.", "run_times": ["r²SCAN and HSE06 on the channel's crystal in our DFT code (8 atoms): 52 s on 16 vCPUs (AMD EPYC).", "melt, quench and vibrations of the glass with PET-MAD, 6 runs (99 atoms): 1,501 to 2,446 s each on 4 vCPUs (AMD EPYC).", "r²SCAN relaxation of the glass in our DFT code, 6 runs (99 atoms): 170 to 598 s each on 16 vCPUs (AMD EPYC, Intel Xeon).", "levels of the glass in our DFT code, once with HSE06 and twice with dielectric-dependent PBE0, 6 runs (99 atoms): 294 to 474 s each on 16 vCPUs (AMD EPYC, Intel Xeon).", "melt and quench of the insulator on the channel with PET-MAD, 10 runs (245 atoms): 553 to 1,244 s each on 16 vCPUs (AMD EPYC, Intel Xeon).", "r²SCAN relaxation of the stack in our DFT code, 10 runs (245 atoms): 449 to 1,393 s each on 16 vCPUs (AMD EPYC, Intel Xeon)."]}